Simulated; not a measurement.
{"formula": "C10H16N6S", "space_group": "P-1", "property": "electric field gradients and quadrupole couplings", "method": {"name": "r²SCAN+rVV10", "program": "dft", "known_error": "In our tests on 74 crystals, 83 quadrupole couplings of various elements lay typically 10% from the measured ones, and within 25% four times in five, though small ones can be far off."}, "notes": ["The gradients are for atoms at rest. Vzz is the tensor's principal value of largest size. A coupling is the size of eQVzz/h, for the isotope's tabulated quadrupole moment Q (Stone, IAEA, INDC(NDS)-0833, 2021). A site's number counts its element's sites in the structure's order.", "Our tests had no ²H, and no ¹⁴N in a molecule. Where water or a CH₃, NH₃ or NH₄ group turns, a measured coupling is an average, and can be far smaller.", "The remaining notes are on the crystal's structure and ground state.", "In a crystal of molecules, the gap in r²SCAN+rVV10 was typically 35 to 45% narrower than by G₀W₀ in our tests."], "caution": "Some of these results are doubtful; see the notes after them.", "structure": {"cell": {"a": 7.43, "b": 8.169, "c": 10.068, "alpha": 103.6, "beta": 102.48, "gamma": 92.11}, "sites": [["C", "2i", 0.0033, 0.2805, 0.1403], ["C", "2i", 0.0974, 0.0964, 0.7453], ["C", "2i", 0.109, 0.969, 0.8302], ["C", "2i", 0.1475, 0.4292, 0.2017], ["C", "2i", 0.2339, 0.8684, 0.0327], ["C", "2i", 0.2372, 0.9909, 0.9579], ["C", "2i", 0.2409, 0.7664, 0.5228], ["C", "2i", 0.3644, 0.8827, 0.1707], ["C", "2i", 0.3672, 0.5212, 0.7792], ["C", "2i", 0.4498, 0.6175, 0.3871], ["H", "2i", -0.0103, 0.0528, 0.6492], ["H", "2i", 0.0658, 0.2176, 0.8054], ["H", "2i", 0.0913, 0.7589, 0.5098], ["H", "2i", 0.132, 0.4166, 0.3961], ["H", "2i", 0.133, 0.5204, 0.1372], ["H", "2i", 0.2281, 0.1201, 0.7168], ["H", "2i", 0.2443, 0.4594, 0.7007], ["H", "2i", 0.2937, 0.8888, 0.5138], ["H", "2i", 0.2888, 0.883, 0.2525], ["H", "2i", 0.3058, 0.752, 0.6271], ["H", "2i", 0.333, 0.1039, 1.0004], ["H", "2i", 0.3311, 0.2728, 0.2646], ["H", "2i", 0.3504, 0.6544, 0.8182], ["H", "2i", 0.3867, 0.4627, 0.8683], ["H", "2i", 0.4453, 0.7732, 0.1654], ["H", "2i", 0.4587, 0.9975, 0.2029], ["N", "2i", 0.0111, 0.1694, 0.219], ["N", "2i", 0.1112, 0.7302, 0.9829], ["N", "2i", 0.1262, 0.5096, 0.3425], ["N", "2i", 0.2793, 0.6303, 0.4136], ["N", "2i", 0.3275, 0.3607, 0.2061], ["N", "2i", 0.4721, 0.488, 0.2812], ["S", "2i", 0.3721, 0.237, 0.518]], "relaxed_in": "r²SCAN+rVV10", "starting_structure": "a measured one from the Crystallography Open Database"}, "values": {"sites": {"C1": {"Vzz_1e21_V_per_m2": 2.79, "asymmetry": 0.42}, "C2": {"Vzz_1e21_V_per_m2": 0.91, "asymmetry": 0.41}, "C3": {"Vzz_1e21_V_per_m2": 4.03, "asymmetry": 0.43}, "C4": {"Vzz_1e21_V_per_m2": -2.41, "asymmetry": 0.85}, "C5": {"Vzz_1e21_V_per_m2": 3.81, "asymmetry": 0.47}, "C6": {"Vzz_1e21_V_per_m2": 2.47, "asymmetry": 0.08}, "C7": {"Vzz_1e21_V_per_m2": 3.58, "asymmetry": 0.19}, "C8": {"Vzz_1e21_V_per_m2": 0.7, "asymmetry": 0.43}, "C9": {"Vzz_1e21_V_per_m2": 3.43, "asymmetry": 0.32}, "C10": {"Vzz_1e21_V_per_m2": 1.75, "asymmetry": 0.89}, "H1": {"Vzz_1e21_V_per_m2": 2.82, "asymmetry": 0.02, "isotope": "2H", "quadrupole_coupling_size_MHz": 0.195, "highest_NQR_line_MHz": 0.147}, "H2": {"Vzz_1e21_V_per_m2": 2.74, "asymmetry": 0.03, "isotope": "2H", "quadrupole_coupling_size_MHz": 0.189, "highest_NQR_line_MHz": 0.143}, "H3": {"Vzz_1e21_V_per_m2": 2.73, "asymmetry": 0.07, "isotope": "2H", "quadrupole_coupling_size_MHz": 0.189, "highest_NQR_line_MHz": 0.145}, "H4": {"Vzz_1e21_V_per_m2": 3.11, "asymmetry": 0.17, "isotope": "2H", "quadrupole_coupling_size_MHz": 0.215, "highest_NQR_line_MHz": 0.17}, "H5": {"Vzz_1e21_V_per_m2": 2.52, "asymmetry": 0.02, "isotope": "2H", "quadrupole_coupling_size_MHz": 0.174, "highest_NQR_line_MHz": 0.131}, "H6": {"Vzz_1e21_V_per_m2": 2.71, "asymmetry": 0.02, "isotope": "2H", "quadrupole_coupling_size_MHz": 0.187, "highest_NQR_line_MHz": 0.141}, "H7": {"Vzz_1e21_V_per_m2": 2.7, "asymmetry": 0.06, "isotope": "2H", "quadrupole_coupling_size_MHz": 0.187, "highest_NQR_line_MHz": 0.143}, "H8": {"Vzz_1e21_V_per_m2": 2.66, "asymmetry": 0.08, "isotope": "2H", "quadrupole_coupling_size_MHz": 0.184, "highest_NQR_line_MHz": 0.142}, "H9": {"Vzz_1e21_V_per_m2": 2.8, "asymmetry": 0.03, "isotope": "2H", "quadrupole_coupling_size_MHz": 0.193, "highest_NQR_line_MHz": 0.146}, "H10": {"Vzz_1e21_V_per_m2": 2.79, "asymmetry": 0.08, "isotope": "2H", "quadrupole_coupling_size_MHz": 0.193, "highest_NQR_line_MHz": 0.148}, "H11": {"Vzz_1e21_V_per_m2": 2.81, "asymmetry": 0.08, "isotope": "2H", "quadrupole_coupling_size_MHz": 0.194, "highest_NQR_line_MHz": 0.15}, "H12": {"Vzz_1e21_V_per_m2": 3.08, "asymmetry": 0.17, "isotope": "2H", "quadrupole_coupling_size_MHz": 0.213, "highest_NQR_line_MHz": 0.168}, "H13": {"Vzz_1e21_V_per_m2": 2.8, "asymmetry": 0.08, "isotope": "2H", "quadrupole_coupling_size_MHz": 0.194, "highest_NQR_line_MHz": 0.149}, "H14": {"Vzz_1e21_V_per_m2": 2.7, "asymmetry": 0.07, "isotope": "2H", "quadrupole_coupling_size_MHz": 0.186, "highest_NQR_line_MHz": 0.143}, "H15": {"Vzz_1e21_V_per_m2": 2.82, "asymmetry": 0.02, "isotope": "2H", "quadrupole_coupling_size_MHz": 0.195, "highest_NQR_line_MHz": 0.147}, "H16": {"Vzz_1e21_V_per_m2": 2.84, "asymmetry": 0.04, "isotope": "2H", "quadrupole_coupling_size_MHz": 0.196, "highest_NQR_line_MHz": 0.149}, "N1": {"Vzz_1e21_V_per_m2": -8.94, "asymmetry": 0.19, "Vzz_axis": "at 58° to its shortest bond (to C)", "isotope": "14N", "quadrupole_coupling_size_MHz": 4.42, "highest_NQR_line_MHz": 3.52}, "N2": {"Vzz_1e21_V_per_m2": -8.85, "asymmetry": 0.18, "Vzz_axis": "at 57° to its shortest bond (to C)", "isotope": "14N", "quadrupole_coupling_size_MHz": 4.37, "highest_NQR_line_MHz": 3.48}, "N3": {"Vzz_1e21_V_per_m2": -12.6, "asymmetry": 0.64, "Vzz_axis": "at 61° to the line to its nearest atom, an H", "isotope": "14N", "quadrupole_coupling_size_MHz": 6.21, "highest_NQR_line_MHz": 5.66}, "N4": {"Vzz_1e21_V_per_m2": -11.6, "asymmetry": 0.39, "Vzz_axis": "at 89° to its shortest bond (to C)", "isotope": "14N", "quadrupole_coupling_size_MHz": 5.72, "highest_NQR_line_MHz": 4.85}, "N5": {"Vzz_1e21_V_per_m2": -12.4, "asymmetry": 0.63, "Vzz_axis": "at 61° to the line to its nearest atom, an H", "isotope": "14N", "quadrupole_coupling_size_MHz": 6.14, "highest_NQR_line_MHz": 5.57}, "N6": {"Vzz_1e21_V_per_m2": -12.0, "asymmetry": 0.36, "Vzz_axis": "at 86° to its shortest bond (to C)", "isotope": "14N", "quadrupole_coupling_size_MHz": 5.93, "highest_NQR_line_MHz": 4.99}, "S": {"Vzz_1e21_V_per_m2": 22.8, "asymmetry": 0.56, "isotope": "33S", "quadrupole_coupling_size_MHz": 38.2, "highest_NQR_line_MHz": 20.1}}}, "ground_state": {"method": "r²SCAN+rVV10", "program": "dft", "energy_above_hull_meV_per_atom": 222, "magnetic_order": "none"}, "notes_on_the_results": {"notes": ["By Löwdin's projections, N3's p orbital along the axis of Vzz holds 1.73 electrons, and the two across it 1.11 each on average; N5's p orbital along the axis of Vzz holds 1.73 electrons, and the two across it 1.12 each on average; N6's p orbital along the axis of Vzz holds 1.62 electrons, and the two across it 1.11 each on average. These counts move charge from anions to cations, so they compare only between sites with like neighbours, and to about 0.03 electron. In our tests such counts followed large changes of a gradient, but not always those of about 10%.", "Where the asymmetry is near 1, Vzz's sign and axis say little.", "The remaining notes are on the crystal's structure and ground state.", "Its volume ends 9% smaller than in the measured structure from which it began. The calculation leaves out thermal and zero-point expansion."]}, "run_times": {"this_property": ["r²SCAN+rVV10 single point with electric field gradients (66 atoms, 75 k-points): 44 s on 16 vCPUs (Intel Xeon).", "r²SCAN+rVV10 single point (66 atoms, 75 k-points): 24 s on 16 vCPUs (AMD EPYC).", "Together these used 18 vCPU-minutes."]}}